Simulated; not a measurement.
{"formula": "NdBi2O4I", "space_group": "P4/mmm", "property": "relaxed structure and formation energy", "method": {"name": "r²SCAN", "program": "Our DFT code, and our DFT code for spin–orbit coupling", "known_error": "On compounds of trivalent lanthanides with 4f in the core in our tests, it missed measured volumes by 1.5% and five formation enthalpies by 0.1 eV per atom on average. Its competing phases and elements may have used one too. Put on one zero, their energies agreed within 0.13 meV per atom in nine of ten, but about one magnetic run in fifty ended in another state."}, "notes": ["A learned potential took the relaxation's first steps, and DFT finished it. No distortion of lower symmetry was looked for, except any that an order of spins or orbitals brings, so the crystal may be unstable against one.", "The values with spin–orbit coupling rest on a further run, with no atom moved. All the others leave it out. In our tests on four compounds of Pb, formation energies lay 0.12 eV per atom below measured enthalpies on average without the coupling, and 0.03 below with it.", "The hull is built from a list of measured and predicted phases of these elements, in the same method. Most of those were relaxed by a learned potential and then loosely by DFT, which in a few left the potential's cell as it was.", "Our list of phases has no other structure of this formula, so none was compared.", "Nd is calculated as trivalent, with its 4f electrons held in the core, so their moment and levels are left out. Its PAW file is pslibrary's, regenerated with an added f projector that was set by agreement with VASP.", "The gap in r²SCAN is typically 20 to 30% too narrow, by our tests.", "With spin–orbit coupling a gap in r²SCAN is usually too narrow, so it needn't be nearer the real one than the gap without."], "structure": {"cell": {"a": 3.978, "c": 9.744}, "sites": [["Nd", "1a", 0, 0, 0], ["Bi", "2h", 0.5, 0.5, 0.2587], ["O", "4i", 0, 0.5, 0.1499], ["I", "1b", 0, 0, 0.5]], "relaxed_in": "r²SCAN", "before_relaxation": {"source": "a measured one from the Crystallography Open Database", "space_group": "P4/mmm", "cell": {"a": 3.96, "c": 9.611}, "sites": [["Nd", "1a", 0, 0, 0], ["Bi", "2h", 0.5, 0.5, 0.2626], ["O", "4i", 0, 0.5, 0.148], ["I", "1b", 0, 0, 0.5]]}}, "values": {"formation_energy_eV_per_atom": -2.038, "energy_above_hull_meV_per_atom": 0, "band_gap_eV": 1.64, "gap_is_direct": false, "least_direct_gap_eV": 2.06, "density_g_per_cm3": 8.11, "volume_Å3_per_atom": 19.27, "magnetic_order_without_4f_moments": "none", "formation_energy_with_spin_orbit_eV_per_atom": -1.926, "band_gap_with_spin_orbit_eV": 1.24, "least_direct_gap_with_spin_orbit_eV": 1.43, "dimensions_of_bonding": 3, "is_polar": false, "nearest_neighbours_Å": {"Bi–O": 2.25, "Nd–O": 2.47, "Bi–I": 3.67}, "neighbours": {"Nd": "8 O at 2.47 Å [NdO₈ cube]", "Bi": "4 O at 2.25 Å and 4 I at 3.67 Å", "O": "2 Bi at 2.25 Å and 2 Nd at 2.47 Å", "I": "8 Bi at 3.67 Å"}, "shortest_distances_of_other_pairs_Å": {"Nd–Bi": 3.78, "Nd–Nd": 3.98, "Bi–Bi": 3.98}, "lowest_mixture_of_other_formulas": [{"formula": "Nd3Bi5O12", "space_group": "I-43m", "share_of_atoms": 0.455, "formation_energy_eV_per_atom": -2.226, "structure_is_by_analogy": true}, {"formula": "Bi4O5I2", "space_group": "P2_1", "share_of_atoms": 0.375, "formation_energy_eV_per_atom": -1.2, "structure_is_from": "the Materials Project"}, {"formula": "NdOI", "space_group": "P4/nmm", "share_of_atoms": 0.171, "formation_energy_eV_per_atom": -2.956, "structure_is_from": "the Materials Project"}], "energy_above_that_mixture_meV_per_atom": -72}, "measured": ["Measured at an unlisted temperature: a = 3.960 Å and c = 9.611 Å (Schmidt et al., Zeitschrift für anorganische und allgemeine Chemie 626, 125, 2000; COD 1526537). The relaxed volume is 2.3% larger. In the measured cell, the relaxed fractional coordinates put every atom within 0.04 Å of its measured place.", "Measured: volume 18.84 Å³/atom (diffraction)."], "notes_on_the_results": {"notes": ["Through its 8 O, Nd shares edges with 4 Nd and 8 Bi. Through its 4 O and 4 I, Bi shares faces with 5 Bi, edges with 4 Nd and 4 Bi, and corners with 8 Bi.", "The formation energy is relative to double hcp Nd, rhombohedral Bi, O₂ molecules and solid I₂.", "The relaxed crystal is itself among the listed phases, one from the Materials Project, and the Materials Project or the COD lists a sample in its space group.", "Formation energies here have false steps from one lanthanide to the next. In our tests against measurement, and relative to La₂O₃, the sesquioxides in plain r²SCAN are bound too weakly by 0.4 eV for each Pr, 0.25 for Nd and 0.1 for Sm, and too strongly for Tb to Tm. The steps are smaller in alloys. The energy above the hull mostly cancels these steps. These calculations overstate the lanthanides' contraction. In our r²SCAN tests against measured cells, insulators' volumes were typically 2% too large with Pr or Nd and 1 to 2% too small with Dy to Tm, against 0.5% too large with Y, La or Lu.", "No moments survive from a start with parallel spins.", "The band gap is indirect, from X to Γ. The least direct gap lies at Γ.", "The earlier builds can't add it with PAW files that hold 4f electrons in the core. The two runs' gaps are 1.24 eV with the coupling and 1.64 eV without it, and the gap that is given adds that change to the ground state's own."]}, "run_times": {"relaxation_and_ground_state": ["Our DFT code, r²SCAN single point (8 atoms, 64 k-points, spin-polarised): 9 s on 4 vCPUs (AMD EPYC).", "Our DFT code, r²SCAN relaxation, 2 runs (8 atoms): 13 s (64 k-points, 6 steps) and 14 s (256 k-points, 4 steps) on 4 vCPUs (AMD EPYC).", "Our DFT code, r²SCAN single point with band energies, 2 runs (8 atoms, 64 k-points): 7 s (bands at 14 k-points) and 9 s (bands at 63 k-points) on 4 vCPUs (AMD EPYC).", "Our DFT code, r²SCAN single point with band energies (8 atoms, 36 k-points, bands at 10 k-points): 8 s on 4 vCPUs (Intel Xeon).", "Our DFT code, r²SCAN+SOC single point with band energies (8 atoms, 36 k-points, bands at 10 k-points, with a search for the band edges over many further k-points): 42 s on 4 vCPUs (Intel Xeon).", "Together these used 6.8 vCPU-minutes."]}}